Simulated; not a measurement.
{"formula": "LiFeAs", "space_group": "P4/nmm", "property": "phonon spectrum", "method": {"name": "harmonic phonons by finite displacements in r²SCAN", "program": "The DFT code for the forces and phonopy 4.13 for the interpolation, with our own scripts for the force constants and sums", "known_error": "In our tests on crystals that r²SCAN makes magnetic metals, the highest optical frequency at Γ, without any longitudinal shift, was typically 4% from the measured one and at worst 19% (12 crystals), but it gave a stable ferromagnet (hcp Co) a large imaginary mode in two programs."}, "notes": ["The force constants are from frozen waves at 8 distinct wavevectors, on a superlattice that is at least 10 Å across.", "Its magnetic state has less symmetry than its space group, as has any distortion that comes with it, which can split modes, and where it makes two kinds of one named point, the softer is listed.", "The electrons are smeared by 0.15 eV, which weakens any anomaly that comes from the Fermi surface.", "The sums over the modes are given whether or not the crystal survives to each temperature, and leave out anharmonicity, thermal expansion, the electrons' part and the spins' part.", "The k-points can move a metal's low modes far: in our tests a denser mesh raised one by half in one metal, and made a large imaginary one real in another.", "An instability that the Fermi surface causes between the calculated wavevectors could be missed, as could a weak one to a uniform strain.", "The Debye temperature is that of a Debye spectrum with the same mean frequency, and can lie far from the usual one, which rests on the sound waves.", "The dispersion's lines are in the reciprocal axes of the conventional cell, and run from Γ up to the wave that doubles the primitive cell. A point with * is interpolated, which is least sure for the lowest branches, and can make a real mode imaginary. The moments make some equivalent directions unlike. Each line is only one of those, and its indices don't say which.", "The remaining notes are on the crystal's structure and ground state.", "In square sheets of Fe in tetrahedra, r²SCAN gives moments that are too large, and often a gap. Real crystals with such sheets are mostly metals, with smaller moments or, as in FeSe and LiFeAs, no magnetic order.", "r²SCAN can give a metal moments that are too large, or that the real one lacks, and can choose the wrong order."], "caution": "Some of these results are doubtful; see the notes after them.", "values": {"has_imaginary_modes": false, "highest_frequency_cm-1": 351, "optical_frequencies_at_gamma_cm-1": [113, 134, 188, 208, 212, 212, 218, 228, 245, 254, 261, 270, 301, 320, 331], "frequencies_at_zone_boundary_cm-1": {"Z": [41, 45, 85, 109, 126, 166, 201, 209, 210, 228, 231, 231, 250, 264, 275, 296, 342, 351], "R": [93, 93, 105, 105, 158, 158, 209, 209, 224, 224, 240, 240, 253, 253, 285, 285, 335, 335], "X": [101, 101, 105, 105, 158, 158, 215, 215, 221, 221, 238, 238, 253, 253, 281, 281, 327, 327], "A": [102, 116, 119, 130, 153, 164, 173, 195, 202, 215, 229, 256, 264, 267, 272, 297, 322, 332], "M": [103, 124, 126, 127, 154, 173, 179, 181, 194, 215, 247, 247, 263, 264, 280, 281, 323, 327]}, "dispersion_cm-1": {"(ζ, 0, 0)": {"ζ = 0": [0, 0, 0, 113, 134, 188, 208, 211, 212, 218, 228, 245, 254, 261, 270, 301, 320, 331], "ζ = 1/8*": [26, 32, 50, 114, 136, 182, 203, 213, 218, 219, 232, 243, 253, 263, 268, 299, 320, 330], "ζ = 1/4*": [54, 62, 92, 114, 141, 172, 196, 219, 219, 229, 236, 238, 248, 264, 268, 294, 322, 329], "ζ = 3/8*": [81, 86, 110, 112, 149, 165, 199, 219, 221, 231, 237, 241, 242, 260, 275, 287, 325, 328], "ζ = 1/2": [101, 101, 105, 105, 158, 158, 215, 215, 221, 221, 238, 238, 253, 253, 281, 281, 327, 327]}, "(ζ, ζ, 0)": {"ζ = 0": [0, 0, 0, 113, 134, 188, 208, 211, 212, 218, 228, 245, 254, 261, 270, 301, 320, 331], "ζ = 1/8*": [33, 45, 66, 110, 138, 181, 201, 210, 219, 223, 238, 243, 249, 264, 272, 296, 319, 329], "ζ = 1/4*": [67, 82, 104, 115, 148, 171, 186, 210, 214, 231, 238, 242, 254, 271, 273, 287, 318, 325], "ζ = 3/8*": [94, 110, 112, 129, 161, 168, 175, 195, 210, 212, 245, 245, 263, 268, 277, 282, 321, 325], "ζ = 1/2": [103, 124, 126, 127, 154, 173, 179, 181, 194, 215, 247, 247, 263, 264, 280, 281, 323, 327]}, "(0, 0, ζ)": {"ζ = 0": [0, 0, 0, 113, 134, 188, 208, 211, 212, 218, 228, 245, 254, 261, 270, 301, 320, 331], "ζ = 1/8*": [15, 16, 29, 113, 133, 186, 208, 209, 211, 221, 228, 242, 254, 264, 269, 300, 323, 335], "ζ = 1/4*": [28, 31, 56, 111, 130, 179, 205, 209, 210, 225, 229, 237, 253, 266, 269, 298, 331, 343], "ζ = 3/8*": [38, 41, 76, 109, 127, 171, 202, 210, 210, 228, 230, 233, 251, 265, 273, 296, 338, 349], "ζ = 1/2": [41, 45, 85, 109, 126, 166, 201, 209, 210, 228, 231, 231, 250, 264, 275, 296, 342, 351]}}, "density_of_states": {"bin_width_cm-1": 20, "percent_of_modes": [0, 0, 1, 3, 6, 9, 4, 4, 6, 5, 10, 14, 10, 10, 6, 0, 10, 1]}, "mean_frequency_cm-1": 209, "mean_frequency_by_element_cm-1": {"Li": 268, "Fe": 196, "As": 161}, "debye_temperature_of_the_mean_frequency_K": 400, "widest_gap_cm-1": 16, "branch_groups": [{"branches": 16, "range_cm-1": [0, 302], "kinetic_energy_percent": {"As": 37, "Fe": 37, "Li": 26}}, {"branches": 2, "range_cm-1": [318, 351], "kinetic_energy_percent": {"Li": 94}}], "zero_point_energy_meV_per_atom": 38.8, "vibrational_free_energy_meV_per_atom": {"50 K": 39, "100 K": 36, "200 K": 22, "298 K": -3, "600 K": -119, "1000 K": -333}, "vibrational_entropy_J_per_K_mol_atoms": {"50 K": 1.9, "100 K": 7.7, "200 K": 19.5, "298 K": 28.1, "600 K": 44.7, "1000 K": 57.3}, "isochoric_heat_capacity_J_per_K_mol_atoms": {"50 K": 4.5, "100 K": 12.8, "200 K": 20.4, "298 K": 22.7, "600 K": 24.4, "1000 K": 24.7}, "isochoric_specific_heat_at_298_K_J_per_g_K": 0.495, "mean_on_site_force_constant_N_per_m": {"Li": 31, "Fe": 143, "As": 134}, "rms_displacement_along_one_axis_at_298_K_Å": {"Li": 0.141, "Fe": 0.086, "As": 0.087}, "rms_displacement_along_one_axis_at_0_K_Å": {"Li": 0.098, "Fe": 0.043, "As": 0.041}, "rms_displacement_by_axis_at_298_K_Å": {"Li": {"c": 0.122, "perpendicular to c": 0.15}, "Fe": {"c": 0.091, "perpendicular to c": 0.083}, "As": {"c": 0.088, "perpendicular to c": 0.086}}}, "measured": ["Measured: Debye temperature 310 K (single crystal, calorimetric, T^3 term of normal-state heat capacity in 9 T).", "Measured: highest zone-centre phonon 328 cm⁻¹ (tetragonal 111-type, single crystal, 300 K, polarised Raman scattering)."], "structure": {"origin_choice": 2, "cell": {"a": 3.864, "c": 6.322}, "sites": [["Li", "2c", 0.25, 0.25, 0.3425], ["Fe", "2a", 0.75, 0.25, 0], ["As", "2c", 0.25, 0.25, 0.7628]], "relaxed_in": "r²SCAN", "starting_structure": "a measured one from the Crystallography Open Database"}, "ground_state": {"method": "r²SCAN", "program": "dft", "energy_above_hull_meV_per_atom": 0, "magnetic_order": "antiferromagnetic"}, "notes_on_the_results": {"notes": ["The zone's boundary is listed only where a wave doubles the cell. The softest mode there has 56% of its kinetic energy on As and 41% on Fe, and moves the atoms mostly perpendicular to c.", "It's calculated as a metal, without LO–TO splitting, so if the real crystal has a gap, the top of each band of modes may be too low.", "The forces are those of its calculated antiferromagnetic order at 0 K.", "The remaining notes are on the crystal's structure and ground state.", "Its volume ends 5% larger than in the measured structure from which it began, which is beyond the usual error.", "Learned potentials relaxed some other structures of this formula and put them higher, and DFT didn't calculate them, so one may still be lower.", "In its magnetic order, a distortion strains the crystal by up to 2.1%, which is averaged out in the structure that is given."]}, "run_times": {"this_property": ["r²SCAN single point, 38 runs (spin-polarised): from 15 s (12 atoms, 512 k-points) to 5.2 min (24 atoms, 256 k-points) on 16 vCPUs, summing to 77 min.", "phonopy, phonon spectrum and thermal properties from given force constants (6 atoms): 2 s on 4 vCPUs (Intel Xeon).", "phonopy, phonon density of states from given force constants (6 atoms): 2 s on 4 vCPUs (Intel Xeon).", "phonopy, phonon dispersion from given force constants (6 atoms): 1 s on 4 vCPUs (Intel Xeon).", "Together these used 21 vCPU-hours."]}}